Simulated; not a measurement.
{"formula": "Ba2BiInO6", "space_group": "Fm-3m", "property": "vacancy", "of": {"defect": "Ba vacancy", "charge": 0}, "method": {"name": "r²SCAN supercell, relaxed in a fixed cell", "program": "dft", "known_error": "In 25 pure metals the vacancy's energy was 0.3 eV from the measured one on average and up to 1.1 eV off, and five vacancies other than O's in compounds with a gap were 0.2 to 1.1 eV too low; no alloy or metallic compound was checked, and of magnetic compounds only two oxides, whose O vacancies were 0.3 and 0.9 eV too high."}, "notes": ["Only the neutral defect was calculated, though in a crystal with a gap a charged one may cost less.", "The values leave out spin–orbit coupling.", "The remaining notes are on the crystal's structure and ground state.", "The ground state's two gaps alone don't show whether spin–orbit coupling has inverted the bands.", "The gap of an oxide of Zn, Cd, In or tetravalent Sn in r²SCAN is often half the real one."], "values": {"formation_energy_with_its_atom_put_in_its_element_eV": null, "element_as": null, "change_of_net_moment_muB": null}, "structure": {"cell": {"a": 8.463}, "sites": [["Ba", "8c", 0.25, 0.25, 0.25], ["Bi", "4a", 0, 0, 0], ["In", "4b", 0.5, 0.5, 0.5], ["O", "24e", 0.247, 0, 0]], "relaxed_in": "r²SCAN", "starting_structure": "a calculated one from the Materials Cloud three-dimensional crystals database, as copied in the data set Massive Atomic Diversity"}, "ground_state": {"method": "r²SCAN", "program": "dft", "energy_above_hull_meV_per_atom": 0, "magnetic_order": "none"}, "notes_on_the_results": {"notes": ["Its energy isn't settled. The crystal itself has a lower form, into which the defect lets it relax. With the atom put back, the supercell of 60 atoms relaxes to 5 meV per atom under the crystal, or 0.29 eV in all. There O has moved furthest, by 0.27 Å, and to within 0.1 Å the space group is C2/m. In a metal, so small a gain may come from the sampling of k-points. In a supercell of 60 atoms that repeats every 10.4 Å, the calculation gave 9.72 eV for the vacancy, against bcc Ba (space group Im-3m). That is after 0.36 eV was taken off, by an estimate, for electrons or holes that crowd the bands. The vacancy is set against the supercell relaxed without it, which lies 0.29 eV under the undistorted crystal. A lone vacancy's energy in this crystal may be very different, so nothing here counts as a value. A learned potential (PET-OMat) finds the crystal itself ready to distort, as DFT does, so DFT started from the undistorted crystal. There was no general search for other minima, and one may be lower. Two further starting structures for DFT had a new bond between two of the vacancy's anions. Those gave no clearly lower form."]}, "run_times": {"this_property": ["The learned potential PET-OMat, relaxations of a supercell with a vacancy (59 atoms, 1 defect position): 70 s on 16 vCPUs (AMD EPYC).", "r²SCAN relaxation in a fixed cell, 4 runs (3×3×3 k-mesh): from 37 s (60 atoms, 5 steps) to 2.1 min (59 atoms, 9 steps) on 16 vCPUs, summing to 5.5 min.", "r²SCAN single point, 2 runs (10 atoms): 7 s (162 k-points) and 2.2 min (1,080 k-points) on 4 vCPUs (AMD EPYC).", "r²SCAN single point, 2 runs (180 k-points): 84 s (60 atoms) and 1.7 min (59 atoms) on 16 vCPUs (AMD EPYC).", "Together these used 2.8 vCPU-hours.", "Its runs, timed or not, include those on the perfect crystal, but not any shared ones behind its element's energy."]}}